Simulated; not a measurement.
{"subject": "Diffusion of one Mo adatom on Cu(100) with Mn in a quarter of its top layer", "series": ["Adatoms on Cu(100) with Mn in a quarter of its top layer, in which the adatom changes", "Mo adatoms on Cu(100), with a solute in a quarter of its top layer, in which the solute changes"], "substrate": "The cell has Cu₇₆Mn₄ and one adatom, in 10.08 × 10.08 Å at 90°, and is 22.6 Å high. It was cut from the fcc crystal (a = 3.564 Å in PBEsol), with close-packed rows along x, and its lowest 32 atoms are held. The added element's arrangement is a chosen model, p(2×2), and wasn't compared with others, such as mixed, clustered or misfitted ones. In PBEsol the slab's moments of over 0.3 μB are of both signs. The clean slab was relaxed in each semilocal method, also from one random shake, which found nothing lower by over 0.02 eV. No other reconstruction was tried, whatever the real face does.", "method": {"PBEsol": "Plane-wave PAW in the DFT code, with a cutoff of 420 eV (the middle of a smooth one), 3 × 3 k-points centred on Γ, Gaussian smearing of 0.15 eV extrapolated to zero, and a dipole correction. Spin is collinear, with a free moment. Each site and saddle is converged to 0.03 eV/Å on DFT's own forces, and each saddle's DFT curvature along its path is negative or nearly zero, unless a doubt says otherwise. Forces had an SCF tolerance of 1e-6 eV an atom, which is looser than the default. Each energy had the default, and the program's search for lower electronic states. In a magnetic slab that search keeps the order of the slab's moments.", "r²SCAN+rVV10": "Converged in the same way at its own lattice constant (-0.1%), with a cutoff of 510 eV. Its points began at PBEsol's, and it had no search of its own for other sites or paths.", "RPBE": "Converged in the same way at its own lattice constant (+3.1%), with a cutoff of 420 eV. Its points began at PBEsol's, and it had no search of its own for other sites or paths.", "search": "The learned potential PET-OMat-S v1.0.0, corrected to this case's 68 PBEsol points, proposed the structures. From 15 unlike places it found 2 sites and traced 3 paths between sites, and 6 exchanges with one surface atom, of which DFT followed the lowest if it came within about 0.6 eV of the hops. Every energy here is DFT's, but which sites a saddle joins, and the stability of each point in other directions, rest on that corrected potential.", "left_out": "The energies have no zero-point or thermal part, and no spin–orbit coupling. The cell is neutral, and the surface has no defects but those named."}, "known_errors": ["No measurement on a strained, capped, alloyed or partly covered metal was compared. Against 87 measured barriers on flat faces, mostly of metals, r²SCAN+rVV10's median error is 26% (0.08 eV), more often too high than too low, which misses our mark of 20%. Between cases that share an adatom or a substrate and differ by over 0.1 eV, it has the right order in 169 of 186 pairs, with a mean error of 47% of the mean difference. The measurements have errors too, and those of different laboratories sometimes differ severalfold. On the 67 that all three have, the median errors are 25% in r²SCAN+rVV10, 26% in PBEsol and 19% in RPBE.", "Against 26 measured adsorption energies of metal atoms, nearly all on metals, r²SCAN+rVV10's median error is 26% (0.53 eV; always guessing the measured median gives 15%), and it binds too strongly in 21. That misses our mark of 10%.", "A harder search from other starts, begun on another potential, was made for 24 random cases of this sort. It changed none of 31 barriers by over 0.03 eV, and 2 more had a value in only one of the searches. Rearranged structures are only met by chance, and it met one over 0.1 eV below the usual search's lowest in 1 of those cases. In one its lowest site was 1.6 eV (20%) higher.", "In 15 random cases on flat metals, two more layers with a finer k-mesh and more vacuum changed barriers by a mean of 0.01 eV (2% of their mean size) and at most 0.03 eV, and adsorption energies by a mean of 0.04 eV (1% or less of their mean size) and at most 0.14 eV. In 1 case the larger cell gave no barrier. In one more the two cells' lowest sites were unlike structures, 2.8 eV apart.", "In 11 random cases on flat metals, a wider cell changed barriers by a mean of 0.01 eV (3% of their mean size) and at most 0.07 eV, and adsorption energies by a mean of 0.04 eV (1% of their mean size) and at most 0.11 eV. In one more the two cells' lowest sites were unlike structures, 1.1 eV apart."], "meanings": "An adsorption energy is from the clean slab and the free atom, and is negative where the atom binds. A barrier for hopping is the highest saddle on the lowest route that was found from the adatom's lowest site to a copy of it, less that site's energy. A structure counts as rearranged, and not as a site, if an atom of the slab has left its place, or if the adatom lies over 2 Å below where it would touch the slab from above (by covalent radii).", "energies_eV": {"adsorption energy": {"PBEsol": -4.321, "r²SCAN+rVV10": -2.942, "RPBE": -2.806}}, "not_found": ["PBEsol has no barrier for hopping in the easiest direction, as it didn't converge on a saddle at the top of the path.", "The barrier for exchange with a surface atom isn't given in PBEsol, r²SCAN+rVV10 and RPBE, as PBEsol's lowest route slides a whole endless row of the surface, which only so small a cell allows. That route's top lies 0.82, 0.82 and 0.68 eV above the site."], "agreement_between_methods": ["The adsorption energy spans 1.515 eV among these 3 methods, or 45% of their mean size.", "They agree on the sign of each energy that more than one of them gives."], "sites_and_saddles_in_PBEsol": {"lowest site": {"place": "0.5 Å from a fourfold hollow", "nearest_neighbours_A": "1 Mn at 1.94", "height_over_the_clean_slab's_outermost_atom_A": 1.37, "most_displaced_atom_of_the_slab": "Cu, by 0.10 Å", "adatom's_Bader_charge_e": 0.29, "adatom's_Hirshfeld_moment_muB_along_the_top_layer's": 1.0, "change_in_the_work_function_eV": -0.37, "atoms_around_the_adatom_A": "Mo 0.00 0.00 0.00; Mn 0.92 0.92 -1.44; Cu 0.98 -1.67 -1.54; Cu -1.67 0.98 -1.54; Cu -1.58 -1.58 -1.45; Cu -0.33 -0.33 -3.29; Cu 3.40 0.92 -1.55; Cu 0.92 3.40 -1.55; Cu 2.18 -0.34 -3.30; Cu -0.34 2.18 -3.30; Cu 3.46 -1.60 -1.54; Cu -1.60 3.46 -1.54"}, "saddle of the exchange, whose barrier isn't given": {"nearest_neighbours_A": "1 Mn at 1.93", "height_over_the_clean_slab's_outermost_atom_A": 0.8, "most_displaced_atom_of_the_slab": "Mn, by 2.13 Å, with its neighbours 1 Mo at 1.93 Å", "adatom's_Bader_charge_e": 0.32, "adatom's_Hirshfeld_moment_muB_along_the_top_layer's": -1.09, "change_in_the_work_function_eV": -0.12, "adatom's_rough_share_of_the_motion_along_the_path": 0.53, "atoms_around_the_adatom_A": "Mo 0.00 0.00 0.00; Mn 0.12 -1.91 0.26; Cu -1.04 1.95 -1.00; Cu 1.70 1.67 -0.97; Cu 2.33 -0.87 -0.71; Cu -2.34 -0.98 -0.63; Cu 0.39 0.47 -2.64; Cu 0.32 -1.95 -2.52; Cu -2.09 0.41 -2.69; Cu -1.12 -3.41 -1.00; Cu -3.43 1.42 -0.93; Cu 1.64 -3.34 -0.97; Cu 2.94 0.41 -2.71; Cu 0.38 2.99 -2.73; Cu -2.19 -2.08 -2.78"}, "end of the exchange": {"nearest_neighbours_A": "1 Mn at 2.14", "height_over_the_clean_slab's_outermost_atom_A": 0.07, "most_displaced_atom_of_the_slab": "Mn, by 2.19 Å, with its neighbours 1 Mo at 2.14 Å", "place": "in the place of the atom that it pushed out", "adatom's_Bader_charge_e": 0.42, "adatom's_Hirshfeld_moment_muB_along_the_top_layer's": -1.25, "change_in_the_work_function_eV": -0.2, "atoms_around_the_adatom_A": "Mo 0.00 0.00 0.00; Mn -1.14 -1.14 1.40; Cu -0.01 2.55 -0.26; Cu 2.55 -0.01 -0.26; Cu 0.01 -2.58 -0.24; Cu -2.58 0.01 -0.24; Cu -1.25 -1.25 -1.98; Cu -1.26 1.26 -1.99; Cu 1.26 -1.26 -1.99; Cu 1.26 1.26 -2.00; Cu 2.51 2.51 -0.22; Cu 2.52 -2.52 -0.23; Cu -2.52 2.52 -0.23; Cu -2.54 -2.54 -0.18; Cu 0.00 0.00 -3.78"}, "other site 1": {"energy_over_the_lowest_site_eV": 0.0, "place": "0.5 Å from a fourfold hollow", "nearest_neighbours_A": "1 Mn at 1.94", "height_over_the_clean_slab's_outermost_atom_A": 1.37, "most_displaced_atom_of_the_slab": "Cu, by 0.10 Å", "adatom's_Bader_charge_e": 0.29, "adatom's_Hirshfeld_moment_muB_along_the_top_layer's": 1.0, "change_in_the_work_function_eV": -0.37, "atoms_around_the_adatom_A": "Mo 0.00 0.00 0.00; Mn 0.92 0.92 -1.44; Cu 0.98 -1.67 -1.54; Cu -1.67 0.98 -1.54; Cu -1.58 -1.58 -1.44; Cu -0.33 -0.33 -3.29; Cu 0.92 3.40 -1.55; Cu 3.40 0.92 -1.55; Cu 2.18 -0.34 -3.30; Cu -0.34 2.18 -3.30; Cu 3.46 -1.60 -1.53; Cu -1.60 3.46 -1.53"}}, "clean_surface": {"work_function_eV": {"PBEsol": 4.43, "r²SCAN+rVV10": 4.37, "RPBE": 4.09}, "top_layer's_d_band_centre_from_the_Fermi_level_eV": {"PBEsol": {"Cu": -2.59, "Mn": -0.94}}, "largest_Hirshfeld_moment_of_an_atom_muB": {"PBEsol": 4.04, "r²SCAN+rVV10": 4.39, "RPBE": 4.22}}, "free_atom": {"moment_muB": {"PBEsol": 6.0, "r²SCAN+rVV10": 6.0, "RPBE": 6.0}}, "notes_on_the_results": {"doubts": ["The methods give the adatom unlike spins at its lowest site, with 1.0 μB in PBEsol, 3.6 μB in r²SCAN+rVV10 and 2.1 μB in RPBE."]}, "run_times": ["r²SCAN+rVV10 relaxation of a bulk metal in the DFT code (1 atoms): 8 s on 8 vCPUs (AMD EPYC).", "r²SCAN+rVV10 relaxation of a clean slab (80 atoms): 1,376 s on 16 vCPUs (AMD EPYC).", "PBEsol relaxation of a bulk metal in the DFT code (1 atoms): 7 s on 8 vCPUs (AMD EPYC).", "PBEsol relaxation of a clean slab, 2 runs (80 atoms): 37 to 671 s each on 16 vCPUs (AMD EPYC).", "search for sites and paths on the learned potential PET-OMat-S v1.0.0 (81 atoms): 212 s on 8 vCPUs (Intel Xeon).", "PBEsol single points that steer the search in the DFT code, 12 runs (81 atoms): 214 to 880 s each on 16 vCPUs (AMD EPYC, Intel Xeon).", "search for sites and paths on the learned potential PET-OMat-S v1.0.0, corrected to the DFT points so far, 6 runs (81 atoms): 198 to 262 s each on 8 vCPUs (AMD EPYC, Intel Xeon).", "PBEsol points that settle a minimum, and its search for lower states, in the DFT code, 4 runs (81 atoms): 1,476 to 3,406 s each on 16 vCPUs (AMD EPYC, Intel Xeon).", "PBEsol points that settle a saddle, and its search for lower states, in the DFT code, 6 runs (81 atoms): 2,328 to 5,447 s each on 16 vCPUs (AMD EPYC, Intel Xeon, Intel Xeon 6975P-C).", "PBEsol single point of a clean slab, with the search for lower states, in the DFT code (80 atoms): 556 s on 16 vCPUs (AMD EPYC).", "PBEsol states of a free atom in the DFT code (1 atoms): 10 s on 8 vCPUs (AMD EPYC).", "r²SCAN+rVV10 single point of a clean slab, with the search for lower states, in the DFT code (80 atoms): 1,025 s on 16 vCPUs (AMD EPYC).", "r²SCAN+rVV10 states of a free atom in the DFT code (1 atoms): 32 s on 8 vCPUs (AMD EPYC).", "r²SCAN+rVV10 points that settle a minimum, and its search for lower states, in the DFT code (81 atoms): 3,861 s on 16 vCPUs (Intel Xeon).", "r²SCAN+rVV10 points that settle a saddle, and its search for lower states, in the DFT code (81 atoms): 8,283 s on 16 vCPUs (Intel Xeon).", "RPBE relaxation of a bulk metal in the DFT code (1 atoms): 6 s on 8 vCPUs (AMD EPYC).", "RPBE relaxation of a clean slab, 2 runs (80 atoms): 56 to 525 s each on 16 vCPUs (AMD EPYC).", "RPBE single point of a clean slab, with the search for lower states, in the DFT code (80 atoms): 619 s on 16 vCPUs (AMD EPYC).", "RPBE states of a free atom in the DFT code (1 atoms): 9 s on 8 vCPUs (AMD EPYC).", "RPBE points that settle a minimum, and its search for lower states, in the DFT code (81 atoms): 2,101 s on 16 vCPUs (Intel Xeon).", "RPBE points that settle a saddle, and its search for lower states, in the DFT code (81 atoms): 3,331 s on 16 vCPUs (Intel Xeon)."]}